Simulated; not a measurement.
{"formula": "CsRb2TeF", "space_group": "P4/mmm", "property": "spin–orbit splittings at the band edges", "method": {"name": "r²SCAN with spin–orbit coupling", "program": "dft", "known_error": "In our tests on 11 semiconductors with no atom heavier than tellurium, r²SCAN's split-off energies were typically 5% under the measured ones (in Carrier and Wei, arXiv:cond-mat/0403409), while its gaps are usually too narrow, and its spin splittings have had only one test against measurement (Sakano et al., arXiv:1205.3005)."}, "notes": ["The bands, and so the gap, were made self-consistent with spin–orbit coupling, with no atom moved.", "The crystal has an inversion, which with time reversal keeps every level twofold, so no band's spins are split.", "The remaining notes are on the crystal's structure and ground state.", "The gap in r²SCAN+rVV10 is typically 20 to 30% too narrow, by our tests.", "With spin–orbit coupling a gap in r²SCAN+rVV10 is usually too narrow, so it needn't be nearer the real one than the gap without."], "structure": {"cell": {"a": 5.55, "c": 5.658}, "sites": [["Cs", "1a", 0, 0, 0], ["Rb", "2e", 0, 0.5, 0.5], ["Te", "1c", 0.5, 0.5, 0], ["F", "1b", 0, 0, 0.5]], "relaxed_in": "r²SCAN+rVV10", "starting_structure": "a calculated one from the Alexandria database"}, "values": {"r²SCAN_gap_without_the_coupling_eV": 2.7, "r²SCAN_gap_with_the_coupling_eV": 2.47, "valence_top_at": "Γ", "conduction_bottom_at": "Γ", "valence_split_off_energy_eV": 0.68, "valence_spin_splitting_meV": 0, "valence_spin_splitting_coefficient_α_eV_Å": 0, "conduction_spin_splitting_meV": 0, "conduction_spin_splitting_coefficient_α_eV_Å": 0}, "ground_state": {"method": "r²SCAN+rVV10", "program": "dft", "energy_above_hull_meV_per_atom": 14, "magnetic_order": "none"}, "notes_on_the_results": {"notes": ["Without the coupling, the valence edge at Γ has three levels within 160 meV. With it, the second pair of levels there lies 133 meV lower than the first, and the third 763 meV lower. That fits one threefold level which the crystal field has split, with a split-off energy of 684 meV, though the levels' orbitals weren't examined.", "Without the coupling, the conduction edge isn't a threefold level that lies clear of the other bands, so it gets no split-off energy."]}, "run_times": {"this_property": ["r²SCAN single point, 2 runs (5 atoms): 4 s (48 k-points) and 11 s (250 k-points) on 4 vCPUs (Intel Xeon).", "r²SCAN single point with band energies, 2 runs (5 atoms, 48 k-points): 5 s (bands at 3 k-points) and 6 s (bands at 42 k-points) on 4 vCPUs (Intel Xeon).", "r²SCAN+SOC single point with band energies (5 atoms, 48 k-points, with a search for the band edges over many further k-points): 6 s on 16 vCPUs (Intel Xeon).", "Together these used 3.3 vCPU-minutes."]}}